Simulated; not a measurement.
{"formula": "C12H12Cl2N2O3", "space_group": "P-1", "property": "band gap", "method": {"name": "HSE06, without phonons or spin–orbit coupling, but for the values that name the coupling", "program": "dft", "known_error": ""}, "notes": ["Coordinates of k are in the reciprocal axes of the conventional cell."], "values": {"band_gap_eV": 3.08, "gap_type": "direct", "valence_top_at": "zone-boundary point k = (0.5, −0.5, 0)", "conduction_bottom_at": "zone-boundary point k = (0.5, −0.5, 0)", "least_direct_gap_eV": 3.08, "band_gap_with_spin_orbit_eV": 3.08}, "structure": {"cell": {"a": 8.481, "b": 9.352, "c": 9.811, "alpha": 118, "beta": 107.84, "gamma": 95.62}, "sites": [["C", "2i", 0.0179, 0.3535, 0.1673], ["C", "2i", 0.0369, 0.7157, 0.7517], ["C", "2i", 0.0527, 0.1854, 0.685], ["C", "2i", 0.0707, 0.3305, 0.4107], ["C", "2i", 0.1322, 0.8962, 0.3748], ["C", "2i", 0.18, 0.4703, 0.2514], ["C", "2i", 0.1919, 0.1829, 0.8175], ["C", "2i", 0.2339, 0.4471, 0.4942], ["C", "2i", 0.2882, 0.5176, 0.4137], ["C", "2i", 0.351, 0.0371, 0.3432], ["C", "2i", 0.3653, 0.0912, 0.2244], ["C", "2i", 0.3732, 0.2703, 0.8512], ["H", "2i", 0.0627, 0.6851, 0.9604], ["H", "2i", 0.1216, 0.8055, 0.5637], ["H", "2i", 0.1609, 0.8104, 0.8161], ["H", "2i", 0.3011, 0.1882, 0.2311], ["H", "2i", 0.316, 0.483, 0.6208], ["H", "2i", 0.308, 0.9848, 0.0948], ["H", "2i", 0.3849, 0.3978, 0.8759], ["H", "2i", 0.3975, 0.1434, 0.4735], ["H", "2i", 0.4138, 0.6091, 0.4765], ["H", "2i", 0.4018, 0.1974, 0.7415], ["H", "2i", 0.4214, 0.9456, 0.3432], ["H", "2i", 0.5016, 0.1402, 0.2549], ["O", "2i", 0.169, 0.9577, 0.2876], ["O", "2i", 0.1687, 0.1118, 0.8891], ["O", "2i", 0.2434, 0.9062, 0.497], ["N", "2i", 0.0075, 0.2564, 0.4854], ["N", "2i", 0.1099, 0.2573, 0.6142], ["Cl", "2i", 0.2501, 0.5587, 0.1516], ["Cl", "2i", 0.4666, 0.718, 0.9736]], "relaxed_in": "r²SCAN+rVV10", "starting_structure": "a measured one from the Crystallography Open Database"}, "ground_state": {"method": "r²SCAN+rVV10", "program": "dft", "energy_above_hull_meV_per_atom": 325, "band_gap_eV": 2.36, "magnetic_order": "none"}, "notes_on_the_results": {"notes": ["The conduction bands are as low at Γ, to within 0.01 eV.", "Spin–orbit coupling doesn't change the gap in r²SCAN on this structure, and so is taken not to change HSE06's.", "The remaining notes are on the crystal's structure and ground state.", "Its volume ends 8% smaller than in the measured structure from which it began. The calculation leaves out thermal and zero-point expansion."]}, "run_times": {"this_property": ["HSE06 single point with band energies (62 atoms, 18 k-points, bands at 8 k-points): 69 s on 32 vCPUs (Intel Xeon).", "r²SCAN single point, 2 runs (62 atoms): 12 s (3×3×3 k-mesh) and 27 s (64 k-points) on 16 vCPUs (Intel Xeon).", "r²SCAN single point with band energies, 2 runs (62 atoms, 3×3×3 k-mesh): 24 s (bands at 39 k-points) and 49 s (bands at 96 k-points) on 16 vCPUs (Intel Xeon).", "r²SCAN+SOC single point with band energies (62 atoms, 3×3×3 k-mesh, with a search for the band edges over many further k-points): 28 s on 16 vCPUs (Intel Xeon).", "Together these used 74 vCPU-minutes.", "Of these, the runs added for a study of the band edges with spin–orbit coupling (methods run: r²SCAN, r²SCAN+SOC) used 37 vCPU-minutes.", "A calculation may also rest on runs that weren't added for it."]}}